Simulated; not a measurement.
{"material": "A free film of brookite (Pbca) TiO2 with (001) faces, 6 layers of cations thick, at its crystal's own lattice, with 1 × (O replaced by 2 F) on each face of the cell", "series": ["A free film of brookite (Pbca) TiO2 with (001) faces, 6 layers of cations thick, at its crystal's own lattice, with both faces ended alike. What changes is the ending.", "A free film of brookite (Pbca) TiO2 with (001) faces, 6 layers of cations thick, at its crystal's own lattice, with n × (O replaced by 2 F) on each face of the cell. What changes is the number n."], "method": "Plane-wave PAW DFT in VASP 6.6.1, with static nuclei and a 600 eV cutoff, on a neutral periodic film of Ti24O46F4 with 14 Å of vacuum and a dipole correction. It was cut from the crystal's r²SCAN+rVV10 structure (indexed on a cell of 9.167, 5.441 and 5.123 Å at 90.0°, 90.0° and 90.0°), with a face of 5.441 × 9.167 Å at 90.0°. Energies are on a 2×1 k-mesh that is shifted off Γ. Levels are on a 2×2 one with Γ, which can miss a band's edge, and so are HSE06's energies, as differences from r²SCAN+rVV10's. One-shot HSE06 is HSE06's energy and levels on r²SCAN+rVV10's orbitals, without self-consistency. There is no vibrational energy, substrate or electrode. The learned potential PET-MAD, with an electrostatic term of ours, relaxed 651 arrangements of a face on 2 cuts of the crystal, with the inside held, and then 64 whole films. With its steps, r²SCAN+rVV10 relaxed 6 structures, and this is the lowest that keeps the phase. The others ended +0.19, +0.38, +0.38, +0.49 and +0.49 eV from it. No larger cell was searched, and no other phase unless the film fell into it. Every atom was free, with no symmetry. The other functionals' values are single points on that structure and on its crystal's. By our own marks, a film keeps its phase if at most a twentieth of its middle layers' bonds break, as few are new, and as vectors they lie within 0.35 Å of the crystal's on average. A bond that moves by over 1.2 Å counts as broken.", "known_errors": ["We have no measured energy for this sort of ending.", "The crystals' ionisation energies in HSE06, one-shot or self-consistent, against 9 from photoemission on oxides and GaN: 7% off on average (our mark is 10%), and 3 are too large in size; the changes between them are 71% off (mark 50%), and 24 of 27 go the right way. This missed our marks.", "A search with twice the effort, from another seed, found a lower form, by over 0.02 J/m², in 3 of 34 films with an ending or moved ions that keep their phase. The largest gain was 0.09 J/m², or 8% of their mean surface energy.", "The records give the forms so found, but a film with no such start may have missed as much.", "In PBEsol, Quantum ESPRESSO's energies for each area differ from VASP's by 1.1% on average, in 82 of our bare films.", "On average over the 83 of our bare TiO2 films that had both, one-shot HSE06 differs from self-consistent HSE06 by 1.2% in the energy for each area, -0.04 eV (-0.4%) in the ionisation energy and +0.40 eV (+10.1%) in the gap.", "All these functionals put the anatase, brookite and α-PbO₂-type crystals under rutile, but calorimetry has the first two 27 and 7 meV per cation over it (Ranade et al., 2002), so comparisons of TiO2's phases are biased against rutile."], "thickness_at_the_crystal's_density_nm": 1.54, "r²SCAN+rVV10_phase": "Of the 72 bonds that its middle has as cut, it has broken 0, and it has made 0 new. As vectors they lie 0.09 Å from the crystal's. The coordination there is 5.7. So it keeps its phase.", "energies": {"about": "The film's energy over that of its crystal and the gases, for the area of its two faces, so it's their mean. The cell takes up 4 HF and gives off 2 H2O, as free molecules at 0 K.", "surface_energy_J_per_m2": {"r²SCAN+rVV10": 0.631, "r²SCAN": 0.4, "PBEsol": 0.36, "LDA": 0.547, "one-shot HSE06": 0.287, "spread_as_percent_of_the_main_value": 55}, "the_compound's_usual_phase": "rutile (P4₂/mnm)", "the_film's_energy_over_that_phase's_crystal_and_the_gases_meV_per_cation": {"r²SCAN+rVV10": 147.8, "r²SCAN": 75.1, "PBEsol": 51.5, "LDA": 110.4, "one-shot HSE06": 31.8}, "its_own_crystal's_part_of_that_meV_per_cation": {"r²SCAN+rVV10": -15.8, "r²SCAN": -28.7, "PBEsol": -41.9, "LDA": -31.7, "one-shot HSE06": -42.7}, "coverage": "2.00 × (O replaced by 2 F) per nm²", "energy_of_the_change_from_the_bare_film_eV": {"for": "each (O replaced by 2 F)", "r²SCAN+rVV10": -2.127, "r²SCAN": -1.961, "PBEsol": -1.711, "LDA": -2.081, "one-shot HSE06": -1.567, "methods_agree_on_the_sign": "yes"}}, "r²SCAN+rVV10_stress": {"about": "The film's stress beyond its crystal's, as the mean of its two faces. It's positive where a face would shrink, and x is along the cell's first axis.", "surface_stress_N_per_m": {"xx": 1.06, "yy": -0.61, "xy": 0.28}}, "levels_eV": {"the_top's_vacuum_over_the_bottom's": {"r²SCAN+rVV10": 0.0, "r²SCAN": 0.0, "PBEsol": 0.0, "LDA": 0.0}, "about_the_edges": "Against the vacuum beside each face. The film's own edges are its last filled and first empty levels, wherever in the film they lie. The crystal's edges are those of the bulk, placed by the mean potential at the middle layers' cations, so they leave out surface states and confinement.", "the_film's_own_edges": {"r²SCAN+rVV10": {"top": {"ionisation_energy": 8.64, "electron_affinity": 5.77}, "bottom": {"ionisation_energy": 8.64, "electron_affinity": 5.77}, "gap": 2.87}, "one-shot HSE06": {"top": {"ionisation_energy": 9.33, "electron_affinity": 4.91}, "bottom": {"ionisation_energy": 9.34, "electron_affinity": 4.92}, "gap": 4.42}}, "the_crystal's_edges": {"r²SCAN+rVV10": {"top": {"ionisation_energy": 8.52, "electron_affinity": 5.8}, "bottom": {"ionisation_energy": 8.52, "electron_affinity": 5.8}, "gap": 2.72}, "one-shot HSE06": {"top": {"ionisation_energy": 9.21, "electron_affinity": 4.97}, "bottom": {"ionisation_energy": 9.21, "electron_affinity": 4.97}, "gap": 4.24}}, "change_in_the_crystal's_ionisation_energy_from_the_bare_film_as_the_faces'_mean": {"r²SCAN+rVV10": -0.31, "one-shot HSE06": -0.32, "methods_agree_on_the_sign": "yes"}}, "r²SCAN+rVV10_structure": {"about": "Coordinations are Hoppe's effective ones, with their weighted bond lengths. An anion's charge is Bader's, with its hydrogens'. A face's anions are those down to 1.2 Å under its outer layer of cations. As cut, each layer has cations at more than one height, and the spacings are between the layers' mean heights, not between single planes.", "space_group_within_0.05_A": "Pc", "its_cut_leaves_two_like_faces": true, "the_crystal": {"coordination": 5.8, "bond_A": 1.943, "bader_charge_e": 2.35, "anions": ["16 O on 3 cations at 1.96 Å, -1.18 e"]}, "layers_of_cations_from_the_top": {"coordination": [4.8, 5.5, 5.7, 5.7, 5.5, 4.8], "bond_A": [1.891, 1.929, 1.941, 1.941, 1.929, 1.891], "bader_charge_e": [2.31, 2.33, 2.34, 2.34, 2.33, 2.31]}, "spacings_between_them_A": [2.565, 2.535, 2.565], "their_changes_from_the_crystal's_percent": [8.2, 0.1, -1.0, 0.1, 8.2], "each_face's_anions_and_any_foreign_ones_inside": {"top": ["2 F on 2 cations at 2.00 Å, -0.72 e", "4 O on 2 cations at 1.82 Å, -1.04 e", "3 O on 3 cations at 1.96 Å, -1.19 e"], "bottom": ["2 F on 2 cations at 2.00 Å, -0.72 e", "4 O on 2 cations at 1.82 Å, -1.04 e", "3 O on 3 cations at 1.96 Å, -1.19 e"]}, "cell_A": [[5.441, 0.0, 0.0], [0.0, 9.167, 0.0], [0.0, 0.0, 30.9]], "fractional_positions": {"F": "0.6708 0.2217 0.7731; 0.8620 0.7402 0.7073; 0.8618 0.2401 0.2927; 0.6706 0.7215 0.2269", "O": "0.1880 0.2785 0.7682; 0.6253 0.4873 0.7415; 0.0279 0.9932 0.7313; 0.3730 0.7500 0.7155; 0.6543 0.2078 0.6962; 0.1461 0.2404 0.6911; 0.3424 0.4716 0.6802; 0.3524 0.9837 0.6582; 0.8400 0.5081 0.6574; 0.0948 0.7746 0.6326; 0.5921 0.7239 0.6304; 0.8669 0.2309 0.6178; 0.3617 0.2669 0.6141; 0.6417 0.0078 0.5961; 0.1365 0.4947 0.5950; 0.1394 0.9930 0.5728; 0.6384 0.5111 0.5718; 0.8772 0.7332 0.5490; 0.3785 0.7714 0.5481; 0.5969 0.2338 0.5350; 0.0947 0.2730 0.5340; 0.8390 0.0120 0.5115; 0.3388 0.4954 0.5100; 0.3389 0.9953 0.4899; 0.8390 0.5120 0.4884; 0.0946 0.7730 0.4660; 0.5969 0.7338 0.4650; 0.3784 0.2713 0.4519; 0.8772 0.2332 0.4510; 0.6384 0.0110 0.4282; 0.1393 0.4929 0.4272; 0.1365 0.9947 0.4050; 0.6417 0.5077 0.4038; 0.3615 0.7667 0.3859; 0.8668 0.7307 0.3822; 0.5920 0.2237 0.3695; 0.0947 0.2745 0.3674; 0.8399 0.0080 0.3426; 0.3524 0.4836 0.3417; 0.3423 0.9714 0.3198; 0.1460 0.7403 0.3089; 0.6542 0.7077 0.3038; 0.3729 0.2498 0.2845; 0.0277 0.4931 0.2687; 0.6251 0.9871 0.2585; 0.1878 0.7783 0.2318", "Ti": "0.9497 0.1792 0.7379; 0.4229 0.3276 0.7291; 0.5864 0.6028 0.6956; 0.1465 0.8559 0.6921; 0.0820 0.3759 0.6456; 0.5592 0.1406 0.6414; 0.8822 0.6391 0.6048; 0.3960 0.8602 0.6042; 0.9002 0.1306 0.5641; 0.3899 0.3829 0.5615; 0.0846 0.8725 0.5202; 0.5906 0.6351 0.5181; 0.5906 0.1351 0.4819; 0.0846 0.3724 0.4797; 0.3898 0.8829 0.4384; 0.9002 0.6306 0.4358; 0.3959 0.3601 0.3958; 0.8821 0.1390 0.3952; 0.5591 0.6404 0.3586; 0.0819 0.8758 0.3543; 0.1464 0.3558 0.3079; 0.5863 0.1026 0.3044; 0.4227 0.8274 0.2709; 0.9495 0.6790 0.2621"}}, "notes_on_the_results": {"doubts": ["It lies on another cut of the crystal than the one that breaks the fewest bonds, on which it ended higher or left its phase. Like films may lie on either cut, and a difference between them can be mainly due to that."]}, "run_times": ["a crystal's r²SCAN+rVV10 relaxation in VASP, with steps from PET-MAD (24 atoms): 976 s on 16 vCPUs (Intel Xeon).", "a search of the faces with the learned potential PET-MAD, 7 runs (72 to 74 atoms): 144 to 376 s each on 16 vCPUs (AMD EPYC, Intel Xeon).", "a film's r²SCAN+rVV10 relaxation in VASP, with steps from PET-MAD, 11 runs (72 to 74 atoms): 1,063 to 3,097 s each on 16 vCPUs (AMD EPYC, Intel Xeon).", "relaxations with the learned potential PET-MAD, 5 runs (72 to 74 atoms): 18 to 34 s each on 8 vCPUs (AMD EPYC, Intel Xeon).", "a film's single points in VASP, in r²SCAN+rVV10, r²SCAN, PBEsol and the LDA, with Bader's charges by critic2, 2 runs (72 to 74 atoms): 2,923 to 2,976 s each on 16 vCPUs (AMD EPYC).", "a film's one-shot HSE06 single point in VASP, after one in r²SCAN+rVV10, 2 runs (72 to 74 atoms): 1,292 to 1,585 s each on 32 vCPUs (Intel Xeon).", "a crystal's single points in VASP, in r²SCAN+rVV10, r²SCAN, PBEsol and the LDA, with Bader's charges by critic2, 2 runs (6 to 24 atoms): 170 to 580 s each on 8 vCPUs (AMD EPYC).", "a crystal's one-shot HSE06 single point in VASP, after one in r²SCAN+rVV10, 2 runs (24 atoms): 318 to 511 s each on 16 vCPUs (AMD EPYC).", "a crystal's single points in VASP, in r²SCAN+rVV10, r²SCAN, PBEsol and the LDA, with Bader's charges by critic2 (24 atoms): 640 s on 16 vCPUs (AMD EPYC).", "a crystal's r²SCAN+rVV10 relaxation in VASP, with steps from PET-MAD (6 atoms): 218 s on 8 vCPUs (AMD EPYC).", "a crystal's one-shot HSE06 single point in VASP, after one in r²SCAN+rVV10 (6 atoms): 351 s on 8 vCPUs (AMD EPYC).", "a molecule's r²SCAN+rVV10 relaxation in VASP, and its single points in the other functionals, 2 runs (2 to 3 atoms): 457 to 496 s each on 16 vCPUs (AMD EPYC)."]}